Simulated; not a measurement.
{"material": "amorphous Al₆₁Si₃₄B₅ oxynitride with 42% N", "family": "silicate glasses and oxynitrides", "design": {"base": "Al", "second": "Si", "second_percent": 34, "third": "B", "third_percent": 5, "fourth": null, "fourth_percent": 0, "nitrogen": 42}, "nominal_atomic_percent": {"Al": 25.63, "B": 2.1, "N": 24.35, "O": 33.63, "Si": 14.28}, "method": "One cell of this glass, which learned potentials quenched from the melt and DFT then relaxed. One cell's values scatter about the glass's. Springs kept the hot anions from pairing. So fast a quench leaves more disorder than a real glass has, and the composition may really crystallise or unmix. VASP then calculated the cells in r²SCAN+rVV10 at one k-point, without spin. A cell counts as relaxed if no force is over 0.15 eV/Å. A learned potential proposes how the ions follow a strain or a field, and directions in which it slides are pinned. That can leave one cell's modulus a fifth too high. The moduli are Voigt's averages, an upper bound. Neighbours are counted within 1.32 times the cation's usual distance to its three nearest anions, and their means are over the cations. The mean bond length averages each kind of bond's median. The formation energy is from the elements' crystals and molecules, whose runs had their own cutoff and k-meshes, with no correction. The electrons' responses are plain r²SCAN's. The spectrum is of independent electrons on a finer mesh, with the empty bands raised by HSE06's shift. Tauc's line is fitted where α is 30,000 to 200,000 per cm, and no gap is given where it ends well below the cells' lowest transitions. The index is at 633 nm, from ε∞ in a finite field, with that spectrum's dispersion.", "check_against_measurements": {"summary": "Against measurements on dense films and bulk glasses of oxides and oxynitrides, this method's mean error, and its root-mean-square error in a change, were: density 1% low and 5% (45 cases); Young's modulus 18% low and 21% (29 cases); index 1% high and 3% (34 cases); dielectric constant κ 3% low and 37% (76 cases); Tauc gap 13% low and 23% (31 cases, and 1 with no value). Over amorphous materials of all sorts, they were 1% high and 2% for 50 bond lengths, and 1% high and 13% for 53 coordination numbers. No formation energy or thermal conductivity was compared.", "properties": {"density": {"bar": "met", "least_change_taken_as_resolved": "12%"}, "Young's modulus": {"bar": "missed, with an error in a change of 21% (23% among films), against a bar of 11% and 64% for predicting no change", "least_change_taken_as_resolved": "26%"}, "refractive index": {"bar": "missed, with an error in a change of 4.1% among films, against a bar of 3.5% and 19% for predicting no change", "least_change_taken_as_resolved": "7%"}, "dielectric constant κ": {"bar": "missed, with an error in a change of 37% (45% among films), against a bar of 15% and 90% for predicting no change", "least_change_taken_as_resolved": "45%"}, "Tauc gap": {"bar": "missed, with an error in a change of 23%, against a bar of 9% and 39% for predicting no change", "least_change_taken_as_resolved": "26%"}, "mean bond length": {"bar": "missed, with an error in a change of 2.7% among films, against a bar of 2% and 22% for predicting no change", "least_change_taken_as_resolved": "4%"}, "mean coordination number": {"bar": "missed, with an error in a change of 13% (15% among films), against a bar of 10% and 69% for predicting no change", "least_change_taken_as_resolved": "17%"}}}, "atoms_in_the_cell": {"Al": 25, "B": 2, "N": 25, "O": 33, "Si": 15}, "density_g_per_cm3": 2.949, "youngs_modulus_gpa": 184.439, "mean_coordination": 4.19, "mean_bond_length_angstrom": 1.784, "formation_energy_ev_per_atom": -2.236, "bulk_modulus_gpa": 122.507, "shear_modulus_gpa": 73.83, "failures": [], "structure_from_the_learned_potential": {"cubic_cell_side_angstrom": 10.406, "positions_angstrom": {"Al": [[5.458, 3.939, 7.84], [6.1, 7.806, 1.151], [1.012, 6.721, 6.818], [5.572, 0.98, 6.507], [6.573, 1.942, 4.226], [8.855, 9.634, 0.104], [3.012, 10.375, 8.305], [7.459, 9.315, 6.956], [4.786, 2.147, 9.726], [1.307, 3.371, 3.104], [1.654, 9.632, 4.086], [10.014, 8.392, 2.77], [0.449, 7.594, 0.194], [2.115, 4.418, 6.939], [8.351, 5.637, 6.608], [3.918, 4.968, 3.132], [4.456, 8.957, 5.789], [1.485, 6.49, 4.019], [5.869, 9.233, 9.173], [4.317, 0.575, 3.417], [10.329, 1.613, 8.954], [0.887, 1.371, 6.424], [3.552, 2.959, 5.357], [9.561, 8.205, 5.371], [7.302, 1.447, 9.087]], "B": [[5.793, 6.918, 7.286], [0.784, 3.054, 0.394]], "N": [[0.803, 1.538, 0.669], [4.297, 8.174, 1.32], [2.235, 5.905, 5.711], [4.653, 7.235, 6.476], [6.282, 5.577, 7.661], [7.233, 1.687, 5.876], [6.242, 9.523, 5.52], [4.756, 1.724, 4.811], [6.942, 9.28, 0.368], [1.392, 3.936, 1.333], [5.933, 7.864, 3.228], [0.679, 8.111, 4.347], [0.071, 3.346, 9.569], [8.66, 0.561, 1.546], [8.332, 8.389, 3.846], [6.259, 0.319, 2.961], [3.965, 4.297, 6.766], [9.269, 9.351, 6.754], [1.147, 0.404, 8.061], [6.378, 6.382, 10.399], [4.064, 9.189, 9.213], [8.745, 5.719, 8.502], [3.586, 9.256, 4.007], [6.699, 7.886, 8.044], [6.196, 1.427, 0.151]], "O": [[9.809, 6.608, 6.128], [7.448, 5.764, 2.845], [2.938, 3.612, 3.786], [1.919, 2.818, 6.264], [2.147, 9.677, 0.609], [8.87, 0.665, 9.318], [10.099, 8.78, 9.339], [7.536, 2.932, 8.171], [0.488, 10.031, 2.687], [9.778, 2.016, 7.122], [2.113, 7.378, 10.104], [5.064, 2.139, 7.93], [1.522, 0.541, 5.112], [0.104, 2.127, 3.225], [9.31, 4.444, 1.857], [9.472, 8.322, 1.119], [3.195, 1.385, 9.807], [7.013, 3.999, 0.893], [8.648, 4.065, 6.006], [6.594, 0.089, 8.052], [0.676, 6.872, 2.073], [7.332, 3.142, 3.289], [3.987, 10.351, 6.806], [1.352, 8.299, 7.368], [4.67, 4.928, 1.63], [3.152, 6.647, 3.232], [0.006, 5.845, 0.067], [5.003, 3.96, 9.643], [0.69, 4.997, 3.498], [4.85, 5.278, 4.552], [7.352, 6.535, 5.439], [3.278, 1.146, 2.103], [0.961, 5.29, 7.984]], "Si": [[10.178, 1.034, 2.086], [4.142, 7.97, 2.96], [3.998, 5.79, 5.855], [7.25, 6.916, 3.915], [6.778, 9.332, 3.914], [0.182, 9.323, 7.85], [10.123, 4.96, 9.121], [7.795, 4.265, 2.28], [7.218, 6.366, 8.898], [2.393, 0.855, 0.775], [5.729, 4.861, 0.446], [3.205, 8.496, 0.068], [6.956, 0.437, 1.315], [8.292, 2.673, 6.691], [0.321, 5.246, 1.731]]}}, "structure_relaxed_by_dft": {"cubic_cell_side_angstrom": 10.396, "positions_angstrom": {"Al": [[5.48, 3.922, 7.822], [6.092, 7.795, 1.154], [1.013, 6.705, 6.822], [5.574, 0.968, 6.499], [6.56, 1.948, 4.219], [8.845, 9.619, 0.103], [3.008, 10.368, 8.297], [7.448, 9.307, 6.948], [4.77, 2.149, 9.71], [1.307, 3.365, 3.113], [1.645, 9.624, 4.083], [10.011, 8.377, 2.764], [0.451, 7.584, 0.199], [2.135, 4.412, 6.941], [8.34, 5.631, 6.603], [3.917, 4.956, 3.135], [4.439, 8.951, 5.79], [1.486, 6.482, 4.025], [5.866, 9.225, 9.164], [4.305, 0.576, 3.414], [10.315, 1.609, 8.966], [0.883, 1.378, 6.428], [3.548, 2.94, 5.361], [9.546, 8.186, 5.363], [7.287, 1.453, 9.063]], "B": [[5.791, 6.916, 7.276], [0.788, 3.056, 0.4]], "N": [[0.795, 1.533, 0.667], [4.289, 8.163, 1.322], [2.241, 5.898, 5.717], [4.644, 7.235, 6.479], [6.291, 5.571, 7.64], [7.24, 1.67, 5.856], [6.224, 9.518, 5.525], [4.757, 1.719, 4.806], [6.934, 9.265, 0.371], [1.396, 3.928, 1.342], [5.917, 7.867, 3.228], [0.675, 8.101, 4.341], [0.069, 3.341, 9.568], [8.644, 0.558, 1.549], [8.315, 8.392, 3.843], [6.245, 0.321, 2.958], [3.98, 4.286, 6.747], [9.256, 9.341, 6.741], [1.14, 0.405, 8.061], [6.357, 6.379, 10.384], [4.065, 9.18, 9.198], [8.748, 5.726, 8.495], [3.574, 9.247, 4.006], [6.7, 7.882, 8.042], [6.184, 1.427, 0.145]], "O": [[9.806, 6.595, 6.12], [7.428, 5.763, 2.836], [2.939, 3.602, 3.791], [1.926, 2.81, 6.278], [2.141, 9.661, 0.592], [8.853, 0.665, 9.314], [10.083, 8.767, 9.328], [7.506, 2.946, 8.145], [0.49, 10.021, 2.681], [9.763, 2.015, 7.124], [2.115, 7.359, 10.1], [5.064, 2.127, 7.916], [1.506, 0.533, 5.119], [0.097, 2.127, 3.226], [9.304, 4.457, 1.859], [9.461, 8.311, 1.119], [3.178, 1.388, 9.787], [7.014, 4.001, 0.877], [8.65, 4.064, 5.993], [6.587, 0.091, 8.04], [0.682, 6.87, 2.076], [7.323, 3.139, 3.276], [3.98, 10.347, 6.798], [1.348, 8.291, 7.359], [4.665, 4.91, 1.63], [3.145, 6.634, 3.235], [0.017, 5.836, 0.071], [5.007, 3.956, 9.622], [0.695, 4.993, 3.5], [4.866, 5.299, 4.538], [7.356, 6.539, 5.432], [3.275, 1.139, 2.095], [0.966, 5.274, 7.977]], "Si": [[10.161, 1.031, 2.085], [4.126, 7.964, 2.959], [4.007, 5.785, 5.85], [7.233, 6.915, 3.907], [6.764, 9.332, 3.92], [0.177, 9.319, 7.837], [10.117, 4.955, 9.113], [7.79, 4.266, 2.272], [7.215, 6.359, 8.89], [2.382, 0.851, 0.769], [5.719, 4.857, 0.439], [3.208, 8.48, 0.059], [6.942, 0.44, 1.309], [8.285, 2.669, 6.669], [0.335, 5.244, 1.73]]}}, "run_times": ["melt and quench on the learned potential PET-MAD-S 1.6 (with VASP's single points, to correct its pressure), 6 runs (100 atoms): 5,356 to 6,555 s each on 4 vCPUs (AMD EPYC).", "r²SCAN+rVV10 relaxation in VASP, 6 runs (100 atoms): 249 to 1,486 s each on 16 vCPUs (AMD EPYC, Intel Xeon).", "r²SCAN response to a field in VASP, 4 runs (100 atoms): 578 to 1,722 s each on 16 vCPUs (AMD EPYC).", "r²SCAN+rVV10 force constants in VASP, 4 runs (100 atoms): 365 to 600 s each on 16 vCPUs (AMD EPYC, Intel Xeon).", "r²SCAN+rVV10 elastic constants in VASP, 6 runs (100 atoms): 462 to 974 s each on 16 vCPUs (AMD EPYC, Intel Xeon).", "HSE06 levels in VASP, 4 runs (100 atoms): 71 to 133 s each on 16 vCPUs (AMD EPYC, Intel Xeon).", "r²SCAN optical spectrum in VASP, 4 runs (100 atoms): 363 to 452 s each on 16 vCPUs (AMD EPYC)."]}